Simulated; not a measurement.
{"layers_of": "TiCp", "formula": "TiC5H5", "series": "Only the coverage changes.", "abbreviations": {"Cp": "cyclopentadienyl, C5H5"}, "face": "TiN(100)", "about": "Part of a network of reactions for the thermal atomic layer deposition of TiN on itself. The slab was cut from the crystal at rev-vdW-DF2's lattice (a = 4.230 Å), and is 6.4 Å thick, with its lowest 50% of atoms held and N and Ti outermost. In rev-vdW-DF2 it had the lowest surface energy of 6 endings with the film's own formula, of 6 low-index faces that aren't polar, each in its smallest cell. In rev-vdW-DF2's tests of this slab with Cl, CO and an adatom, a finer k-mesh than the energies' moved an energy of adsorption by up to 0.03 eV (1.4%), a wider cell (where the site was the same) by 0.010 eV (0.5%), and more held layers by 0.12 eV (6.2%), where the percentages are of those energies' mean size. Its low work function can bring the program's warning of density in the vacuum, but 7.5 Å more vacuum moved the energies of NH₃, NH₂ and Br by under 0.001 eV (0.1% of their binding). Vibrations are taken on a rigid slab, so by the reduced mass the stretch of a bond to one of its N, other than H's, can be a quarter or more too low.", "method": "Plane-wave PAW DFT in our DFT code. rev-vdW-DF2 made the structures and vibrations, from starts that learned potentials proposed, and r²SCAN+rVV10, optB88-vdW and RPBE are single points on those structures. optB88-vdW is close kin to rev-vdW-DF2, so their agreement shows little. RPBE has no dispersion, so it binds large fragments too weakly, to the slab and to each other. A star marks what is adsorbed. Energies are electronic, with no zero-point energy unless they say so. PET-MAD ran with D3 dispersion. The slab is Ti48N48, with its lowest 48 atoms held, in a cell of 1.07 nm² by 27.5 Å, with a dipole correction. Its k-mesh is 2×2 shifted for structures and 3×3 for energies, which are extrapolated from a Gaussian smearing of 0.2 eV. Each energy had a search for lower electronic states. rev-vdW-DF2's also tested for a magnet, and the other methods have spin only where it found one. Each layer is the lowest that was found with every copy whole and touching the slab, and with no atom of the slab over about 1.8 Å from its site. It has to repeat with the cell, so an order that doesn't fit is missed. Copies may not come within bonding distance, of about 1.25 single bonds, except by metal, Si or B atoms, or as bare P. Nothing here tests a layer against breaking up, or against a compound of the film. The cell holds only a few copies, and some counts can't pack evenly in it. So where the binding jumps, and by how much, depends on the cell as well as on the ligand. ", "known_errors": ["Against 9 binding energies of H, O and small molecules on Ru, Rh and Ir, derived from measurements, the mean absolute error was 0.33 eV (29% of the mean size) in rev-vdW-DF2, 0.49 (43%) in r²SCAN+rVV10, 0.33 (29%) in optB88-vdW and 0.29 (25%) in RPBE. In rev-vdW-DF2, all of them were too strong. RPBE's error is mostly that of NH₃ and two alkanes, which it binds too weakly or not at all. In rev-vdW-DF2, 7 differences between them of over 0.2 eV (0.61 on average) were 25% off, and 100% had the right sign. So rev-vdW-DF2 missed our pass mark (0.2 eV and 25%, with differences under 50% off and 85% right in sign). Trends between faces are barely tested. No measured case had a halogen, a precursor or a large ligand, or was on Mo or a compound.", "Against the 7 densest layers seen in vacuum on Ru and Rh, the mean absolute error was 0.10 of a layer (17% of the mean size) in rev-vdW-DF2, 0.14 (23%) in r²SCAN+rVV10, 0.10 (17%) in optB88-vdW and 0.08 (14%) in RPBE. Ours end where one more molecule binds by under 30 kT, partly at assumed temperatures, and Cl's and Br's were 56% and 31% too dense in rev-vdW-DF2, though slow sticking may limit the measured ones. Against 2 measured falls of binding with coverage on Ru, the mean absolute error was 0.18 eV (41% of the mean size) in rev-vdW-DF2, 0.15 (34%) in r²SCAN+rVV10, 0.18 (40%) in optB88-vdW and 0.07 (16%) in RPBE. So rev-vdW-DF2 met our pass mark (20% in the layers, and 0.2 eV and 50% in the falls). No measured case was of a large ligand, or on Mo or a compound.", "For 42 random fragments and faces, a search twice as long from another seed differed by 0.010 eV a copy on average over 216 counts (4% of their mean change with coverage), and 0.24 at worst, where no atom of the slab had moved by over 0.8 Å. Where one had, it was 0.037 eV a copy on average over 69 counts (11% of their mean change with coverage), and 0.23 at worst.", "In 54 random cases with no spin in the narrower cells, VASP's r²SCAN+rVV10 gave the changes in a copy's mean energy with coverage within 0.011 eV of this program's on average (2.4% of their mean size), and 0.05 eV at worst."], "search": "At each count the learned potential PET-MAD began 80 to 96 relaxations, of ordered and random arrangements and of changes to the lowest. Another learned potential also ranked the lowest, with short anneals. DFT relaxed up to 5 of each count, and a lower one may exist.", "reaction": "Ti(solid) + 5 CH4(g) → Ti(Cp)* + 7.5 H2(g)", "how_to_read": "A further copy's energy is the mean for those added since the row before. Structures have z from the clean slab's highest atom, and leave out H. Distances between copies leave out H.", "clean_face_in_rev-vdW-DF2": {"sides_Å": [[10.78, 0.0], [-4.15, 9.96]], "repeats_of_its_smallest_cell": 12, "work_function_eV": 3.17, "highest_atoms_Å": "Ti 2.91 7.05 -2.17; Ti 5.40 5.39 -2.17; Ti 7.89 3.73 -2.17; Ti -1.24 6.22 -2.17; Ti 1.25 4.56 -2.17; Ti 3.74 2.90 -2.17; Ti 6.23 1.24 -2.17; Ti 4.57 9.54 -2.17; Ti -0.40 2.08 -2.17; Ti 2.08 0.42 -2.17; Ti 0.42 8.71 -2.17; Ti 7.06 7.88 -2.17; N 2.50 9.13 -2.15; N 4.99 7.47 -2.14; N 7.48 5.81 -2.15; N -1.65 8.30 -2.14; N 0.84 6.64 -2.14; N 3.33 4.98 -2.15; N 5.82 3.32 -2.14; N 8.31 1.66 -2.14; N -0.82 4.15 -2.15; N 1.67 2.49 -2.15; N 4.16 0.83 -2.15; N 0.01 0.00 -2.14; Ti 2.50 9.13 -0.15; Ti 4.99 7.47 -0.15; Ti 7.48 5.81 -0.15; Ti -1.65 8.30 -0.15; Ti 0.84 6.64 -0.15; Ti 3.33 4.98 -0.15; Ti 5.82 3.32 -0.15; Ti 8.31 1.66 -0.15; Ti -0.82 4.15 -0.15; Ti 1.67 2.49 -0.15; Ti 4.16 0.83 -0.15; Ti 0.01 0.00 -0.15; N 2.91 7.05 0.00; N 5.40 5.39 0.00; N 7.89 3.73 0.00; N -1.23 6.22 0.00; N 1.25 4.56 0.00; N 3.74 2.90 0.00; N 6.23 1.24 0.00; N 4.57 9.54 0.00; N -0.41 2.07 0.00; N 2.08 0.41 0.00; N 0.42 8.71 0.00; N 7.06 7.88 0.00"}, "layers": [{"copies": 1, "per_nm²": 0.9, "each_further_copy_eV": {"rev-vdW-DF2": 5.22, "r²SCAN+rVV10": 5.63, "optB88-vdW": 5.07, "RPBE": 6.37, "range": "1.30 eV, 23% of their mean size (0.56 eV without RPBE)", "signs": "agree"}, "in_rev-vdW-DF2": {"copies_by_their_bonds": {"Ti to 1 N and 4 Ti": 1}, "bonds_to_the_slab_Å": {"Ti–N": "1.92", "Ti–Ti": "2.98 to 2.99"}, "mean_bader_charge_e": 0.44, "work_function_eV": 3.54, "moment_of_the_cell_μB": 1.67, "largest_move_of_a_slab_atom_Å": 0.09, "structure_Å": "Ti 10.38 2.08 1.91; C 10.41 3.34 3.90; C 11.57 2.50 3.90; C 11.13 1.15 3.98; C 9.71 1.16 4.03; C 9.27 2.50 3.98"}}, {"copies": 2, "per_nm²": 1.9, "each_further_copy_eV": {"rev-vdW-DF2": 3.95, "r²SCAN+rVV10": 4.65, "optB88-vdW": 3.83, "RPBE": 5.91, "range": "2.08 eV, 45% of their mean size (0.82 eV without RPBE)", "signs": "agree"}, "mean_of_all_copies_eV": {"rev-vdW-DF2": 4.59, "r²SCAN+rVV10": 5.14, "optB88-vdW": 4.45, "RPBE": 6.14}, "in_rev-vdW-DF2": {"copies_by_their_bonds": {"Ti to 1 N and 4 Ti": 2}, "bonds_to_the_slab_Å": {"Ti–N": "1.95", "Ti–Ti": "2.90 to 3.08"}, "to_the_nearest_other_copy_Å": "2.68", "contacts_of_bonding_length_between_copies": {"Ti–Ti": 1}, "mean_bader_charge_e": 0.3, "work_function_eV": 3.37, "largest_move_of_a_slab_atom_Å": 0.14, "structure_Å": "Ti 2.80 7.16 1.94; C 3.47 5.02 2.68; C 2.19 5.24 3.26; C 2.30 6.32 4.17; C 3.65 6.77 4.15; C 4.38 5.98 3.23; Ti 4.69 -1.35 1.94; C 5.20 -0.51 4.16; C 5.30 0.58 3.25; C 4.01 0.79 2.68; C 3.11 -0.18 3.24; C 3.85 -0.97 4.16"}}, {"copies": 3, "per_nm²": 2.8, "each_further_copy_eV": {"rev-vdW-DF2": 3.79, "r²SCAN+rVV10": 4.34, "optB88-vdW": 3.64, "RPBE": 5.56, "range": "1.92 eV, 44% of their mean size (0.70 eV without RPBE)", "signs": "agree"}, "mean_of_all_copies_eV": {"rev-vdW-DF2": 4.32, "r²SCAN+rVV10": 4.87, "optB88-vdW": 4.18, "RPBE": 5.95}, "in_rev-vdW-DF2": {"copies_by_their_bonds": {"Ti to 1 N and 4 Ti": 2, "C to 1 Ti; Ti to 1 N and 4 Ti": 1}, "bonds_to_the_slab_Å": {"C–Ti": "2.66", "Ti–N": "1.99", "Ti–Ti": "2.71 to 3.32"}, "to_the_nearest_other_copy_Å": "2.79", "contacts_of_bonding_length_between_copies": {"Ti–Ti": 3}, "work_function_eV": 3.56, "largest_move_of_a_slab_atom_Å": 0.13, "structure_Å": "Ti 8.36 10.16 1.95; C 8.71 10.23 4.33; C 9.63 11.12 3.71; C 10.51 10.34 2.89; C 10.11 8.97 3.01; C 9.01 8.92 3.89; Ti 10.39 2.02 2.00; C 9.89 4.28 2.56; C 8.89 3.48 3.19; C 9.52 2.70 4.19; C 10.91 3.02 4.18; C 11.14 3.99 3.18; Ti 5.05 9.46 1.94; C 3.12 8.62 3.00; C 3.61 9.68 3.83; C 4.87 9.29 4.33; C 5.18 8.00 3.82; C 4.10 7.58 2.99"}}, {"copies": 4, "per_nm²": 3.7, "each_further_copy_eV": {"rev-vdW-DF2": 4.18, "r²SCAN+rVV10": 4.74, "optB88-vdW": 4.05, "RPBE": 6.56, "range": "2.51 eV, 51% of their mean size (0.69 eV without RPBE)", "signs": "agree"}, "mean_of_all_copies_eV": {"rev-vdW-DF2": 4.28, "r²SCAN+rVV10": 4.84, "optB88-vdW": 4.15, "RPBE": 6.1}, "in_rev-vdW-DF2": {"copies_by_their_bonds": {"Ti to 1 N and 4 Ti": 4}, "bonds_to_the_slab_Å": {"Ti–N": "2.01 to 2.02", "Ti–Ti": "2.72 to 3.38"}, "to_the_nearest_other_copy_Å": "2.81 to 2.87", "contacts_of_bonding_length_between_copies": {"Ti–Ti": 3}, "mean_bader_charge_e": 0.29, "work_function_eV": 3.44, "largest_move_of_a_slab_atom_Å": 0.11, "structure_Å": "Ti 8.57 10.33 2.00; C 7.93 9.37 4.16; C 9.31 9.68 4.24; C 10.00 8.89 3.29; C 9.04 8.09 2.61; C 7.76 8.39 3.15; Ti 3.23 2.94 2.02; C 3.84 4.28 3.97; C 4.85 4.45 2.98; C 5.46 3.18 2.76; C 4.81 2.22 3.60; C 3.82 2.91 4.35; Ti 10.51 2.11 2.00; C 10.07 4.36 2.60; C 9.08 3.58 3.26; C 9.74 2.77 4.22; C 11.13 3.05 4.17; C 11.34 4.04 3.17; Ti 5.08 9.50 2.01; C 2.85 9.22 2.74; C 3.47 10.20 3.57; C 4.46 9.54 4.34; C 4.48 8.17 3.97; C 3.49 7.96 2.98"}}, {"copies": 5, "per_nm²": 4.7, "each_further_copy_eV": {"rev-vdW-DF2": 6.56, "r²SCAN+rVV10": 7.2, "optB88-vdW": 6.48, "RPBE": 9.06, "range": "2.58 eV, 35% of their mean size (0.72 eV without RPBE)", "signs": "agree"}, "mean_of_all_copies_eV": {"rev-vdW-DF2": 4.74, "r²SCAN+rVV10": 5.31, "optB88-vdW": 4.61, "RPBE": 6.69}, "in_rev-vdW-DF2": {"copies_by_their_bonds": {"Ti to 1 N and 4 Ti": 3, "C to 1 Ti; Ti to 1 N and 4 Ti": 1, "C to 1 Ti (×2); Ti to 1 N and 4 Ti": 1}, "bonds_to_the_slab_Å": {"C–Ti": "2.49 to 2.64", "Ti–N": "1.99 to 2.10", "Ti–Ti": "2.73 to 3.27"}, "to_the_nearest_other_copy_Å": "2.39 to 2.75", "contacts_of_bonding_length_between_copies": {"Ti–Ti": 4, "C–Ti": 2}, "mean_bader_charge_e": 0.25, "work_function_eV": 3.68, "largest_move_of_a_slab_atom_Å": 0.12, "structure_Å": "Ti 8.70 10.57 2.04; C 7.79 9.42 5.17; C 8.84 8.71 5.77; C 9.60 8.08 4.76; C 9.01 8.39 3.51; C 7.88 9.23 3.76; Ti 3.70 2.80 1.99; C 3.14 2.62 4.26; C 4.13 3.65 4.12; C 5.35 3.04 3.67; C 5.09 1.65 3.49; C 3.74 1.39 3.85; Ti 3.12 6.95 2.10; C 1.20 8.07 2.85; C 2.03 8.00 3.99; C 2.20 6.63 4.34; C 1.49 5.84 3.41; C 0.85 6.73 2.49; Ti 10.68 2.30 1.93; C 8.76 3.30 2.83; C 8.50 1.90 2.68; C 9.36 1.19 3.57; C 10.13 2.15 4.27; C 9.76 3.44 3.82; Ti 5.13 5.27 2.11; C 5.76 7.42 2.32; C 6.95 6.56 2.37; C 6.97 5.92 3.65; C 5.81 6.26 4.34; C 5.02 7.14 3.54"}}, {"copies": 6, "per_nm²": 5.6, "each_further_copy_eV": {"rev-vdW-DF2": 7.06, "r²SCAN+rVV10": 7.65, "optB88-vdW": 7.09, "RPBE": 9.69, "range": "2.63 eV, 33% of their mean size (0.59 eV without RPBE)", "signs": "agree"}, "mean_of_all_copies_eV": {"rev-vdW-DF2": 5.13, "r²SCAN+rVV10": 5.7, "optB88-vdW": 5.03, "RPBE": 7.19}, "in_rev-vdW-DF2": {"copies_by_their_bonds": {"Ti to 1 N and 4 Ti": 4, "C to 1 Ti (×2); Ti to 1 N and 4 Ti": 1, "Ti to 1 N and 3 Ti": 1}, "bonds_to_the_slab_Å": {"C–Ti": "2.56", "Ti–N": "2.00 to 2.13", "Ti–Ti": "2.86 to 3.21"}, "to_the_nearest_other_copy_Å": "2.27 to 2.67", "contacts_of_bonding_length_between_copies": {"C–Ti": 8, "Ti–Ti": 6, "H–Ti": 2}, "mean_bader_charge_e": 0.25, "work_function_eV": 3.92, "moment_of_the_cell_μB": 0.15, "largest_move_of_a_slab_atom_Å": 0.18, "structure_Å": "Ti 6.89 7.81 2.12; C 5.57 6.53 3.82; C 6.76 6.77 4.53; C 7.82 6.20 3.81; C 7.30 5.55 2.66; C 5.89 5.73 2.70; Ti 1.96 0.46 1.95; C 2.43 0.31 4.29; C 3.63 0.57 3.58; C 3.85 -0.53 2.70; C 2.77 -1.46 2.83; C 1.89 -0.90 3.83; Ti 1.29 4.73 2.15; C -0.54 4.01 3.47; C 0.59 3.91 4.27; C 1.54 3.07 3.60; C 0.93 2.43 2.41; C -0.33 3.27 2.26; Ti 8.84 -0.47 1.96; C 8.07 1.42 3.10; C 7.02 0.48 3.03; C 7.41 -0.68 3.76; C 8.68 -0.40 4.36; C 9.09 0.88 3.94; Ti 3.32 2.84 2.20; C 5.80 3.03 4.32; C 6.01 2.17 5.40; C 4.85 2.19 6.22; C 3.92 3.04 5.65; C 4.47 3.55 4.42; Ti 3.06 7.32 2.00; C 1.12 6.78 3.55; C 0.62 7.26 4.78; C 1.52 6.89 5.79; C 2.58 6.18 5.23; C 2.37 6.12 3.82"}}], "denser_layers": "With 7 copies PET-MAD's relaxations left no such layer: two copies came within bonding distance (20 starts); a copy broke up (11 starts); a copy rose out of contact with the slab (1 start). DFT didn't try that count. So the last row is where the search ended, and a real layer may saturate before or after it.", "unevenness": "In rev-vdW-DF2 these counts lie above patches of a thinner and a denser layer: 2 (0.60 eV a cell). Either the copies gather into islands, or the cell or the search missed a lower arrangement.", "whether_the_methods_agree_on_further_copies": {"margin_eV": 0.05, "on_each_member's_sign": {"agree": 6, "disagree": 0}, "on_each_pair's_order": {"agree": 14, "disagree": 1}}, "run_times": ["a search for a fragment's layers with the learned potential PET-MAD (184 atoms): 6,136 s on 16 vCPUs (Intel Xeon).", "anneals by molecular dynamics, and relaxations with a learned potential, and not DFT, 6 runs (107 to 162 atoms): 96 to 172 s each on one shared H100.", "relaxations with a learned potential, and not DFT, 6 runs (107 to 162 atoms): 2 to 3 s each on one shared H100.", "rev-vdW-DF2 relaxation of a slab in our DFT code, 26 runs (96 to 162 atoms): 67 to 2,286 s each on 16 vCPUs (AMD EPYC, Intel Xeon).", "rev-vdW-DF2 single point on a slab in our DFT code, with a search for lower electronic states, 2 runs (107 to 162 atoms): 312 to 592 s each on 32 vCPUs (AMD EPYC).", "r²SCAN+rVV10 single point on a slab in our DFT code, with a search for lower electronic states, 2 runs (107 to 162 atoms): 992 to 2,469 s each on 32 vCPUs (Intel Xeon).", "optB88-vdW single point on a slab in our DFT code, with a search for lower electronic states, 2 runs (107 to 162 atoms): 303 to 599 s each on 32 vCPUs (AMD EPYC, Intel Xeon).", "RPBE single point on a slab in our DFT code, with a search for lower electronic states, 2 runs (107 to 162 atoms): 261 to 628 s each on 32 vCPUs (AMD EPYC, Intel Xeon).", "rev-vdW-DF2 single point on a slab in our DFT code, with a search for lower electronic states, 6 runs (96 to 151 atoms): 30 to 1,782 s each on 16 vCPUs (AMD EPYC, Intel Xeon).", "r²SCAN+rVV10 single point on a slab in our DFT code, with a search for lower electronic states, 5 runs (96 to 151 atoms): 222 to 888 s each on 16 vCPUs (AMD EPYC, Intel Xeon).", "optB88-vdW single point on a slab in our DFT code, with a search for lower electronic states, 5 runs (96 to 151 atoms): 52 to 274 s each on 16 vCPUs (AMD EPYC, Intel Xeon).", "RPBE single point on a slab in our DFT code, with a search for lower electronic states, 5 runs (96 to 151 atoms): 71 to 204 s each on 16 vCPUs (AMD EPYC, Intel Xeon)."]}